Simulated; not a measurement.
{"formula": "SrMg30ZnO32", "space_group": "P4/mmm", "property": "Bader charges", "method": {"name": "r²SCAN, with Bader's analysis of the density", "program": "our DFT code", "known_error": "In our tests on over 100 crystals, our DFT code's and VASP's mean charges of an element differed by 0.01 e in the median, and by about 0.3 e at most, in perchlorates, where our DFT code's match a calculation with all the electrons."}, "notes": ["Sites are numbered by element in the order of the structure's list, and are given only where an element's atoms differ by 0.05 e or more.", "A Bader charge is not an oxidation state: in a salt it's usually smaller, and in an alloy it also counts how the atoms share the space.", "Our own script averages the atoms' charges, and gives any maximum of the density on a bond between two like atoms of a non-metal or metalloid to those atoms.", "The remaining notes are on the crystal's structure and ground state.", "The gap in r²SCAN is typically 20 to 30% too narrow, by our tests."], "values": {"mean_charges_e": {"Sr": 1.46, "Mg": 1.74, "Zn": 1.3, "O": -1.72}, "charges_of_unlike_sites_e": {"O1": -1.59, "O2": -1.74, "O3": -1.74, "O4": -1.69, "O5": -1.69, "O6": -1.74, "O7": -1.74, "O8": -1.75}, "mean_basin_volumes_Å3": {"Sr": 13.1, "Mg": 4.5, "Zn": 8.4, "O": 14.3}}, "structure": {"cell": {"a": 8.511, "c": 8.476}, "sites": [["Sr", "1a", 0, 0, 0], ["Mg", "1c", 0.5, 0.5, 0], ["Mg", "1d", 0.5, 0.5, 0.5], ["Mg", "2e", 0, 0.5, 0.5], ["Mg", "2f", 0, 0.5, 0], ["Mg", "4j", 0.2551, 0.2551, 0], ["Mg", "4k", 0.2504, 0.2504, 0.5], ["Mg", "8s", 0.2561, 0, 0.2554], ["Mg", "8t", 0.2506, 0.5, 0.2507], ["Zn", "1b", 0, 0, 0.5], ["O", "2g", 0, 0, 0.2707], ["O", "2h", 0.5, 0.5, 0.2508], ["O", "4i", 0, 0.5, 0.2529], ["O", "4l", 0.2702, 0, 0], ["O", "4m", 0.2589, 0, 0.5], ["O", "4n", 0.2538, 0.5, 0], ["O", "4o", 0.2516, 0.5, 0.5], ["O", "8r", 0.2496, 0.2496, 0.2499]], "relaxed_in": "r²SCAN", "starting_structure": "a calculated one from the Materials Project"}, "ground_state": {"method": "r²SCAN", "program": "our DFT code", "energy_above_hull_meV_per_atom": 46, "magnetic_order": "none"}, "run_times": {"this_property": ["Our DFT code, r²SCAN single point with Bader charges (64 atoms, 54 k-points): 29 s on 16 vCPUs (Intel Xeon)."]}}